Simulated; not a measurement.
{"material": "amorphous SiO₂/largely crystalline HfO₂ with an oxide layer of 50% Tb and 50% W", "family": "dipole layers between amorphous silica and largely crystalline hafnia", "design": {"dopant": "W", "codopant": "Tb", "share": 50}, "added_cations_1e14_per_cm2": {"Tb": 3.63, "W": 3.63}, "method": "Learned potentials made this structure. NEP89 quenched the two films, and PET-MAD relaxed them, and then, with every mass set to 25 u, melted the middle of the stack at 5000 K, held it at 3200 K for 4.5 ps, cooled it to 1400 K in 9 ps and then to 100 K, and relaxed it. r²SCAN in our DFT code at 500 eV (PAW, Γ point, dipole correction) then relaxed it for up to 12 steps, towards 0.12 eV/Å. Atoms tagged 0 stayed where the potentials put them, and those tagged 2 moved as one body. The undoped stacks' and crystalline oxides' values were calculated beforehand in our DFT code, with the same PAW files. A threshold shift is the vacuum step of a blank, which is the same stack with a layer of HfO₂, less this stack's. The learned potential is poor for open 4f shells, so it melted Y in place of Tb, and only the DFT relaxation tells the two apart. There Tb is trivalent, with its 4f electrons held in the core, so their levels are left out of the gap.", "check_against_measurements": "This method missed its check: for six elements, differences between mean shifts were 0.32 V off, where 0.25 was allowed and predicting no change gives 0.44. That supports a large change's direction, and not its size. The other quantities are unchecked. No measured shift was compared for Tb. No measured shift was compared for W.", "limits": "There is no silicon channel, gate metal or fixed charge, and the layer was put at the interface by hand. The potentials have no explicit long-range electrostatics. PET-MAD's energies favour large dipoles more than r²SCAN's do, so it probably exaggerates differences between layers. The slab's free faces can set its gap. The melt's height is fixed by an assumed volume for each oxide, which the added thickness mostly repeats.", "note": "This is one small glass. Its step scatters from glass to glass by 0.6 to 1.2 V, depending on the layer, so only the mean of many is a prediction. A state's shares are as our DFT code divides it among the atoms, and another division would give other shares.", "caution": "Some of these results are doubtful; see the notes after them.", "zero_of_the_shifts": "The blank only adds HfO₂ to HfO₂, which should shift nothing, yet its vacuum step lies 0.26 ± 0.05 V from that of the stack with no layer, for an unknown cause. So the zero of these shifts is unsure by about that much, and those from the blank were mostly more negative than the measured ones. This layer's mean shift is negative from the blank and positive from the stack with no layer, so the calculation doesn't show which way it moves a threshold.", "threshold_shift_of_all_cells_V": {"mean": -0.208, "standard_error": 0.063, "cells": 125, "mean_from_the_stack_with_no_layer": 0.048}, "r2SCAN": {"vacuum_step_hafnia_less_silica_eV": -1.802, "slab_gap_eV": 3.73, "highest_filled_state_shares": {"O": 0.95, "Si": 0.04, "Hf": 0.0, "Tb": 0.01, "W": 0.0}, "lowest_empty_state_shares": {"O": 0.4, "Si": 0.01, "Hf": 0.01, "Tb": 0.04, "W": 0.54}, "threshold_shift_V": 0.657, "largest_force_left_eV_per_angstrom": 2.705, "dopants": {"Tb": {"effective_coordination_number": 4.98, "oxygen_bond_angstrom": 2.24, "share_of_its_oxygens_on_Si": 0.22, "share_of_its_oxygens_on_Hf": 0.39}, "W": {"effective_coordination_number": 4.22, "oxygen_bond_angstrom": 1.81, "share_of_its_oxygens_on_Si": 0.22, "share_of_its_oxygens_on_Hf": 0.33}}, "Si_O_Si_bridges": 44, "oxygens_on_one_Si": 8, "O_O_bonds": 0}, "structure_from_the_learned_potentials": {"cell_angstrom": [10.5, 10.5, 30.0], "elements": "O O O O O O O O O Si O O Si Si O Si Si Si O O O O O O O Si O O O O O Si O O O O O O O O O O Si Si Si O Si O O O Si O O O Si Si O O Si Si Si O Si O Si Si O O Si O Si Si O Hf O O Hf Hf Hf O O Hf Hf O O O O Hf O O O O Hf Hf Hf Hf Hf O O O O Hf Hf O O O Hf O Hf O O O Hf Hf O O Hf O O Hf O Hf O O O Hf Hf O O O O O O Hf O O O O O O O O O O O Tb O Tb O O O W Tb O O W W O O O O O Tb O O O O O O W", "tags": "01101110110101000101001000100111001000011100110111111101000100000100111121112212122111121122111111222112222212221121222222121221111122122212111111111111111111111111111111", "positions_angstrom": [[2.528, 2.356, 7.785], [4.431, 7.102, 12.152], [5.6, 9.821, 10.331], [9.384, 2.866, 5.512], [2.563, 5.174, 12.375], [5.969, 5.069, 11.539], [9.233, 1.8, 13.066], [5.701, 1.542, 8.17], [3.817, 1.648, 10.0], [1.752, 8.286, 9.839], [9.777, 0.232, 5.782], [2.156, 7.559, 11.249], [1.121, 2.605, 8.559], [9.674, 3.32, 13.413], [4.651, 5.591, 5.242], [5.046, 5.304, 8.396], [5.757, 1.38, 6.557], [9.488, 9.459, 9.809], [10.267, 6.33, 7.598], [8.889, 4.334, 12.553], [6.161, 8.542, 7.9], [0.676, 4.146, 8.402], [10.492, 2.874, 20.857], [8.3, 8.687, 6.23], [2.06, 7.514, 8.383], [2.782, 2.344, 6.166], [2.767, 0.153, 14.443], [6.246, 7.569, 5.457], [6.214, 5.723, 7.365], [0.14, 8.38, 10.064], [2.332, 9.827, 9.683], [2.88, 6.801, 12.527], [2.756, 3.814, 5.478], [6.211, 10.37, 6.083], [6.204, 1.868, 10.727], [10.495, 1.789, 7.717], [9.468, 9.701, 8.236], [2.093, 6.323, 6.073], [4.251, 1.66, 5.944], [6.417, 7.314, 10.419], [1.264, 1.872, 9.977], [7.997, 8.95, 9.979], [6.706, 8.83, 6.403], [8.045, 3.649, 6.098], [5.215, 6.334, 10.993], [2.289, 0.575, 11.94], [3.29, 5.213, 6.061], [9.624, 0.094, 11.002], [2.708, 7.213, 14.084], [4.441, 6.243, 9.561], [2.459, 0.821, 10.365], [5.419, 3.88, 9.147], [4.777, 0.544, 12.635], [9.297, 9.89, 13.66], [1.117, 7.121, 7.112], [5.908, 0.462, 11.496], [1.428, 1.684, 5.517], [7.371, 4.934, 5.27], [9.78, 4.975, 8.364], [2.288, 3.912, 13.374], [6.162, 5.963, 5.759], [6.855, 2.518, 6.122], [9.676, 9.382, 6.666], [8.59, 4.231, 7.538], [10.389, 1.69, 6.086], [6.479, 8.697, 9.54], [3.717, 4.89, 7.591], [0.492, 8.458, 6.42], [8.851, 0.422, 12.389], [9.242, 5.328, 9.777], [5.227, 2.315, 9.497], [3.28, 0.973, 13.171], [3.556, 9.12, 24.758], [3.436, 4.29, 19.318], [5.083, 0.506, 19.058], [5.266, 3.317, 19.132], [1.806, 2.719, 24.328], [1.807, 7.968, 24.325], [0.096, 4.35, 19.422], [7.058, 6.679, 24.694], [5.29, 8.462, 18.893], [3.556, 5.304, 23.227], [5.307, 7.967, 24.326], [1.9, 8.396, 19.097], [0.208, 9.598, 17.13], [2.466, 4.559, 14.864], [7.001, 5.534, 21.082], [0.06, 0.054, 23.227], [10.348, 8.092, 20.419], [1.74, 5.634, 19.188], [0.054, 3.87, 24.751], [5.305, 9.434, 22.938], [1.788, 1.76, 20.671], [5.272, 1.847, 20.638], [5.36, 6.972, 20.569], [0.293, 9.688, 19.17], [7.084, 4.304, 19.319], [8.823, 5.588, 19.182], [0.057, 6.68, 24.694], [3.558, 1.43, 24.7], [1.807, 4.184, 22.936], [6.96, 9.699, 19.366], [3.51, 9.588, 19.453], [8.809, 9.438, 22.934], [1.809, 1.457, 22.746], [8.81, 6.709, 22.74], [8.806, 2.717, 24.32], [0.058, 9.122, 24.752], [8.85, 1.641, 20.592], [7.054, 3.868, 24.747], [5.303, 1.455, 22.74], [7.058, 1.428, 24.691], [8.778, 6.878, 20.682], [1.794, 7.011, 20.592], [5.306, 6.706, 22.742], [8.9, 0.112, 19.167], [5.305, 2.718, 24.321], [8.806, 4.187, 22.933], [8.812, 1.458, 22.738], [0.056, 5.303, 23.226], [1.809, 6.706, 22.742], [7.057, 0.052, 23.225], [1.87, 0.434, 19.171], [3.557, 3.871, 24.753], [5.821, 9.248, 16.0], [7.056, 5.304, 23.225], [3.557, 0.053, 23.231], [0.06, 5.615, 21.122], [7.917, 8.436, 18.046], [5.756, 5.909, 18.858], [3.678, 5.574, 20.929], [3.568, 0.326, 21.112], [1.81, 9.432, 22.934], [8.808, 7.97, 24.322], [7.016, 0.352, 21.05], [3.556, 6.679, 24.697], [0.057, 1.429, 24.697], [5.304, 4.185, 22.931], [3.629, 8.077, 20.857], [7.057, 9.12, 24.751], [7.128, 2.826, 20.765], [3.53, 2.867, 20.895], [0.099, 0.337, 21.066], [5.016, 6.312, 15.558], [5.006, 1.489, 15.827], [2.017, 9.102, 15.711], [7.139, 8.109, 20.706], [6.345, 7.241, 17.112], [2.538, 7.188, 16.705], [3.254, 2.625, 13.248], [8.025, 7.835, 15.306], [9.005, 3.392, 16.763], [8.0, 5.692, 11.33], [9.221, 3.684, 14.969], [7.286, 0.102, 12.285], [9.256, 8.096, 14.054], [3.332, 5.855, 15.868], [7.448, 4.262, 17.143], [1.789, 3.139, 19.11], [0.286, 7.803, 14.812], [3.575, 4.784, 17.278], [0.773, 3.383, 13.296], [8.643, 9.987, 16.65], [8.854, 3.006, 18.892], [6.926, 0.464, 17.603], [9.047, 7.204, 12.579], [3.513, 9.946, 17.287], [10.462, 4.265, 17.294], [9.154, 1.634, 16.58], [5.196, 0.176, 16.893]]}, "structure_after_r2SCAN": {"cell_angstrom": [10.5, 10.5, 30.0], "elements": "O O O O O O O O O Si O O Si Si O Si Si Si O O O O O O O Si O O O O O Si O O O O O O O O O O Si Si Si O Si O O O Si O O O Si Si O O Si Si Si O Si O Si Si O O Si O Si Si O Hf O O Hf Hf Hf O O Hf Hf O O O O Hf O O O O Hf Hf Hf Hf Hf O O O O Hf Hf O O O Hf O Hf O O O Hf Hf O O Hf O O Hf O Hf O O O Hf Hf O O O O O O Hf O O O O O O O O O O O Tb O Tb O O O W Tb O O W W O O O O O Tb O O O O O O W", "tags": "01101110110101000101001000100111001000011100110111111101000100000100111121112212122111121122111111222112222212221121222222121221111122122212111111111111111111111111111111", "positions_angstrom": [[2.528, 2.356, 7.785], [4.55, 7.04, 12.063], [5.666, 9.794, 10.398], [9.384, 2.866, 5.512], [2.575, 5.144, 12.134], [6.187, 5.066, 11.574], [9.589, 1.433, 13.556], [5.701, 1.542, 8.17], [3.847, 1.635, 9.984], [1.75, 8.328, 9.788], [9.777, 0.232, 5.782], [2.248, 7.592, 11.152], [1.121, 2.605, 8.559], [9.862, 3.103, 13.298], [4.651, 5.591, 5.242], [5.046, 5.304, 8.396], [5.757, 1.38, 6.557], [9.532, 9.541, 9.816], [10.267, 6.33, 7.598], [9.175, 3.5, 11.904], [6.161, 8.542, 7.9], [0.676, 4.146, 8.402], [10.765, 3.696, 20.481], [8.3, 8.687, 6.23], [2.06, 7.514, 8.383], [2.782, 2.344, 6.166], [2.893, 0.364, 14.407], [6.246, 7.569, 5.457], [6.214, 5.723, 7.365], [0.15, 8.425, 10.102], [2.316, 9.86, 9.579], [2.986, 6.729, 12.304], [2.756, 3.814, 5.478], [6.211, 10.37, 6.083], [6.257, 1.874, 10.688], [10.495, 1.789, 7.717], [9.468, 9.701, 8.236], [2.093, 6.323, 6.073], [4.251, 1.66, 5.944], [6.627, 7.297, 10.375], [1.298, 1.882, 9.982], [8.019, 9.149, 10.04], [6.706, 8.83, 6.403], [8.045, 3.649, 6.098], [5.461, 6.318, 10.962], [2.386, 0.468, 11.883], [3.29, 5.213, 6.061], [9.752, 0.187, 10.999], [2.84, 7.141, 13.876], [4.56, 6.244, 9.6], [2.493, 0.817, 10.319], [5.41, 3.884, 9.154], [4.903, 0.539, 12.63], [9.358, 9.458, 13.428], [1.117, 7.121, 7.112], [6.04, 0.486, 11.497], [1.428, 1.684, 5.517], [7.371, 4.934, 5.27], [9.78, 4.975, 8.364], [2.483, 3.951, 13.255], [6.162, 5.963, 5.759], [6.855, 2.518, 6.122], [9.676, 9.382, 6.666], [8.59, 4.231, 7.538], [10.389, 1.69, 6.086], [6.555, 8.711, 9.545], [3.717, 4.89, 7.591], [0.492, 8.458, 6.42], [9.045, 0.326, 12.452], [9.244, 5.455, 9.754], [5.247, 2.318, 9.494], [3.394, 1.013, 13.043], [3.832, 9.962, 24.366], [3.705, 5.091, 18.928], [5.408, 1.307, 18.667], [5.535, 4.11, 18.772], [2.083, 3.561, 23.935], [2.083, 8.81, 23.933], [0.359, 5.126, 18.991], [7.334, 7.521, 24.302], [5.496, 9.264, 18.586], [3.832, 6.146, 22.835], [5.583, 8.81, 23.934], [2.185, 9.184, 18.547], [0.31, 10.288, 16.843], [3.136, 4.645, 14.579], [7.287, 6.371, 20.691], [0.336, 0.897, 22.834], [10.65, 8.877, 20.022], [1.999, 6.442, 18.74], [0.33, 4.712, 24.359], [5.582, 10.277, 22.546], [2.048, 2.591, 20.281], [5.549, 2.655, 20.257], [5.622, 7.799, 20.17], [0.51, 10.498, 18.835], [7.344, 5.088, 18.918], [9.089, 6.366, 18.771], [0.334, 7.522, 24.302], [3.834, 2.272, 24.308], [2.083, 5.026, 22.544], [7.208, 10.51, 18.935], [3.78, 10.425, 19.092], [9.085, 10.281, 22.542], [2.085, 2.299, 22.354], [9.086, 7.552, 22.348], [9.083, 3.559, 23.928], [0.334, 9.964, 24.359], [9.106, 2.44, 20.216], [7.33, 4.71, 24.355], [5.58, 2.298, 22.348], [7.334, 2.271, 24.299], [9.048, 7.648, 20.283], [2.066, 7.813, 20.146], [5.583, 7.549, 22.35], [9.126, 0.852, 18.849], [5.581, 3.56, 23.929], [9.082, 5.029, 22.54], [9.088, 2.301, 22.346], [0.332, 6.146, 22.833], [2.085, 7.548, 22.35], [7.333, 0.894, 22.833], [2.106, 1.221, 18.809], [3.833, 4.713, 24.361], [6.134, 10.165, 15.501], [7.332, 6.146, 22.833], [3.833, 0.895, 22.839], [0.341, 6.41, 20.706], [7.951, 9.265, 17.487], [5.997, 6.701, 18.483], [3.934, 6.414, 20.527], [3.857, 1.169, 20.726], [2.086, 10.274, 22.542], [9.084, 8.812, 23.93], [7.263, 1.176, 20.667], [3.833, 7.521, 24.305], [0.333, 2.271, 24.305], [5.58, 5.027, 22.539], [3.835, 8.904, 20.478], [7.333, 9.962, 24.359], [7.402, 3.658, 20.394], [3.788, 3.69, 20.506], [0.362, 1.159, 20.693], [5.611, 6.299, 14.948], [5.182, 2.39, 15.433], [2.274, 9.543, 15.945], [7.457, 8.918, 20.245], [6.169, 8.079, 16.639], [3.901, 7.944, 16.161], [3.353, 2.642, 12.916], [8.192, 7.714, 15.247], [9.21, 3.986, 16.413], [8.299, 5.364, 11.539], [9.114, 4.034, 14.544], [7.442, 0.288, 12.316], [9.608, 7.802, 14.191], [3.888, 6.252, 15.298], [7.634, 4.766, 16.82], [2.047, 3.937, 18.71], [0.582, 7.965, 15.134], [3.854, 5.431, 16.92], [0.942, 3.468, 13.505], [8.822, 10.698, 16.083], [9.15, 3.761, 18.553], [7.206, 1.356, 17.136], [9.578, 6.6, 12.955], [3.858, 10.794, 16.989], [10.635, 4.972, 16.809], [9.531, 2.258, 16.378], [5.482, 1.065, 16.453]]}, "notes_on_the_results": {"known_limit": "Where our DFT code holds a lanthanide's 4f shell in the core, it uses pslibrary's PAW files with an added f projector. That projector was set by agreement with VASP, so a repeat in VASP isn't wholly independent. "}, "run_times": ["melt and quench of 2 cells with the learned potential PET-MAD, 64 runs (170 atoms): 2,822 to 5,839 s each on 4 vCPUs (AMD EPYC, Intel Xeon).", "r²SCAN relaxation in our DFT code, 128 runs (170 atoms): 163 to 1,241 s each on 16 vCPUs (AMD EPYC, Intel Xeon).", "HSE06 single point in our DFT code, 3 runs (170 atoms): 606 to 1,069 s each on 16 vCPUs (AMD EPYC, Intel Xeon)."]}